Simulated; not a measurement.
{"formula": "Ag3RuBr2F6", "space_group": "C2/m", "property": "relaxed structure and formation energy", "method": {"name": "r²SCAN", "program": "dft", "known_error": "On oxides and halides in our tests, it missed measured formation enthalpies by 0.07 eV per atom and volumes by 1% on average. Its competing phases and elements may have used any of our builds. Put on one zero, their energies agreed within 0.13 meV per atom in nine of ten, but about one magnetic run in fifty ended in another state."}, "notes": ["A learned potential took the relaxation's first steps, and DFT finished it. No distortion of lower symmetry was looked for, except any that an order of spins or orbitals brings, so the crystal may be unstable against one.", "The hull is built from a list of measured and predicted phases of these elements, in the same method. Most of those were relaxed by a learned potential and then loosely by DFT, which in a few left the potential's cell as it was.", "In our tests the cohesive energies of 22 transition metals missed by 0.4 eV per atom on average, and a compound carries its elements' errors in proportion.", "A label such as Ag1 counts that element's sites, in the structure's order.", "The formation energy is relative to fcc Ag, hcp Ru, solid Br₂ and F₂ molecules.", "Our list of phases has no other structure of this formula, so none was compared.", "Its gap is called direct or indirect in the zone of the magnetic cell, which is twice as large as the crystal's primitive cell and folds its bands.", "The calculation leaves out spin–orbit coupling, which is strong on Ru, and can change or remove the moments, and with them the order and any gap.", "r²SCAN can choose the wrong magnetic order, or give one to a crystal that really has none."], "caution": "Some of these results are doubtful; see the notes after them.", "values": {"formation_energy_eV_per_atom": -1.39, "energy_above_hull_meV_per_atom": 0, "cohesive_energy_eV_per_atom": 3.29, "band_gap_eV": 0.36, "gap_is_direct": false, "least_direct_gap_eV": 0.44, "density_g_per_cm3": 5.31, "volume_Å3_per_atom": 18.2, "magnetic_order": "antiferromagnetic", "kind_of_order_is_decided_in_this_method": true, "net_moment_μB_per_formula_unit": 0.0, "dimensions_of_bonding": 3, "is_polar": false, "nearest_neighbours_Å": {"Ru–F": 1.88, "Ag–Br": 2.58, "Ag–F": 2.6}, "neighbours": {"Ag1": "4 F at 2.60 Å and 2 Br at 2.61 Å", "Ag2": "4 Br (2 at 2.58 and 2 at 3.54 Å), 4 F (2 at 2.72 and 2 at 2.80 Å) and 2 Ag at 3.44 Å", "Ru": "6 F at 1.88 Å [RuF₆ octahedron]", "Br": "5 Ag (2 at 2.58, 1 at 2.61 and 2 at 3.54 Å)", "F1": "1 Ru at 1.88 Å and 2 Ag at 2.72 Å", "F2": "1 Ru at 1.88 Å and 2 Ag at 2.60 and 2.80 Å"}, "shortest_distances_of_other_pairs_Å": {"Ag–Ru": 3.79}, "lowest_mixture_of_other_formulas": [{"formula": "AgRuF6", "space_group": "R-3", "share_of_atoms": 0.667, "formation_energy_eV_per_atom": -1.849, "structure_is_from": "Alexandria"}, {"formula": "AgBr", "space_group": "Fm-3m", "share_of_atoms": 0.333, "formation_energy_eV_per_atom": -0.456, "structure_is_from": "the Materials Project"}], "energy_above_that_mixture_meV_per_atom": -6}, "structure": {"cell": {"a": 13.509, "b": 6.873, "c": 4.706, "beta": 90.43}, "sites": [["Ag", "2a", 0, 0, 0], ["Ag", "4f", 0.25, 0.25, 0.5], ["Ru", "2d", 0, 0.5, 0.5], ["Br", "4i", 0.1883, 0, 0.1316], ["F", "4i", 0.3857, 0, 0.725], ["F", "8j", 0.0599, 0.3037, 0.721]], "relaxed_in": "r²SCAN", "before_relaxation": {"source": "a calculated one from the Alexandria database", "space_group": "C2/m", "cell": {"a": 13.687, "b": 7.006, "c": 4.99, "beta": 93.69}, "sites": [["Ag", "2a", 0, 0, 0], ["Ag", "4f", 0.25, 0.25, 0.5], ["Ru", "2d", 0, 0.5, 0.5], ["Br", "4i", 0.1875, 0, 0.1492], ["F", "4i", 0.3869, 0, 0.7078], ["F", "8j", 0.0619, 0.304, 0.7176]]}}, "notes_on_the_results": {"notes": ["Through its 2 Br and 4 F, Ag1 shares edges with 4 Ag, and corners with 4 Ag (Ag–Br–Ag 118°) and 4 Ru. Through its 4 Br and 4 F, Ag2 shares faces with 2 Ag, edges with 4 Ag and 2 Ru, and corners with 6 Ag. Through its 6 F, Ru shares edges with 4 Ag, and corners with 4 Ag.", "Without a U, the gap in r²SCAN of a compound with moments on an open d shell can be several times too narrow."]}, "run_times": {"relaxation_and_ground_state": ["The learned potential PET-MAD, first guess at the structure, which DFT may not use (12 atoms): 15 s on 4 vCPUs (AMD EPYC).", "r²SCAN single point, 6 runs (12 atoms): from 21 s (90 k-points, light settings) to 40 s (98 k-points, spin-polarised, light settings) on 4 vCPUs (Intel Xeon), summing to 3.2 min.", "r²SCAN single point, 13 runs (spin-polarised): from 5 s (12 atoms, 120 k-points, light settings) to 32 s (24 atoms, 60 k-points, light settings) on 16 vCPUs, summing to 2.9 min.", "r²SCAN relaxation, 5 runs (spin-polarised): from 14 s (24 atoms, 48 k-points, 2 steps) to 26 s (24 atoms, 40 k-points, 8 steps) on 16 vCPUs (AMD EPYC), summing to 95 s.", "r²SCAN single point with band energies, 2 runs (24 atoms, 96 k-points, spin-polarised): 37 s (bands at 78 k-points) and 52 s (bands at 41 k-points) on 16 vCPUs.", "Together these used 1.8 vCPU-hours."]}}